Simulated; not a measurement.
{"material": "Fm-3m CoSi₂(111) on Pm-3m YbPd(110)", "family": "joints between two conductors", "design": {"substrate": "YbPd", "film": "CoSi2", "fit": 1}, "method": "One abrupt interface between two stoichiometric slabs in vacuum, at 0 K, with the film strained to the substrate. Indices are on the axes of each space group's standard setting. Each crystal was relaxed beforehand in r²SCAN+rVV10 in VASP. The learned potential PET-MAD ranked its faces and endings, and with D3 chose the arrangement, and but for magnetic metals and some other magnets set the film's thinning and inner displacements and each slab's far face, which DFT holds as they are. r²SCAN+rVV10 in our DFT code (PAW, 480 eV, dipole correction) relaxed up to 6 Å on each side of the interface, and the same atoms of each slab alone, for up to three pairs of endings. The values are those of the pair with the highest work of separation less the cost of its two cuts, which is the potential's less what the bare slabs gain in DFT.", "check_against_measurements": {"summary": "The works were compared with published values for 30 pairs. The 6 pairs of solid elements, whose values rest on estimated surface energies, were 0.27 J/m² off (root mean square), but the 24 of a metal on a carbide, nitride or boride, mostly measured as liquid drops and then raised by 28% (the median by which the solid metals' calculated surface energies exceed their liquids' measured surface tensions), were 1.3 J/m² too high on average, and their differences hardly beat predicting none (1.15 against 1.26 J/m²). The work functions of 41 faces, nearly all of elements, were 0.31 eV off, and 0.11 eV too low on average. Works between other compounds, and the distance, are unchecked. About a fifth of the library was added after this comparison: most of its magnets, ordered alloys and semimetals, every crystal of over 24 atoms, and those with Pr, Nd or a noble gas.", "properties": {"work of separation": {"bar": "missed, with an error in a change of 1.18 J/m², against a bar of 0.45 and 1.44 for predicting no change", "least_change_taken_as_resolved": "1.45 J/m²"}, "contact potential": {"bar": "missed, with an error in a change of 0.41 eV, against a bar of 0.30 and 0.82 for predicting no change", "least_change_taken_as_resolved": "0.45 eV"}}}, "warnings": ["Nothing tests how far the two crystals would react in time, or whether this interface could be grown. Other faces, endings or oxygen contents can give very different values."], "substrate": {"formula": "YbPd", "space_group": "Pm-3m", "lattice_lengths_A": [3.39, 3.39, 3.39], "face": "(110)", "cells_in_the_ending": 1, "outer_planes_before_relaxing": "YbPd, YbPd at 2.4 Å", "on_the_relaxed_bare_face": "each element's outermost atom lies at a depth of 0.0 Å for Yb and 0.3 Å for Pd", "bare_work_function_eV": 3.27}, "film": {"formula": "CoSi2", "space_group": "Fm-3m", "lattice_lengths_A": [5.308, 5.308, 5.308], "face": "(111)", "cells_in_the_ending": 1, "outer_planes_before_relaxing": "Si, Co at 0.8 Å, Si at 1.5 Å", "on_the_relaxed_bare_face": "each element's outermost atom lies at a depth of 0.0 Å for Si and 0.6 Å for Co", "note": "The lattice lengths are the unstrained crystal's, and the bare levels the strained film's.", "bare_work_function_eV": 5.14}, "fit": "5 cells of CoSi₂(111) on 4 of YbPd(110), with [1-21] along [001], in 65.0 Å² and 100 atoms; the film is strained by +4.3% and +2.2% in the plane and −1.8% along its normal", "values": {"work_of_separation_J_per_m2": 2.79, "shortest_distance_across_A": 2.39, "contact_potential_eV": 1.86}, "standard_errors": {}, "definitions": {"work_of_separation_J_per_m2": "The energy to part the interface into two relaxed slabs, with the film still strained.", "shortest_distance_across_A": "The shortest distance between an atom of the substrate and one of the film.", "contact_potential_eV": "The film's work function less the substrate's, on the bare faces that join."}, "search": ["the learned potential PET-MAD, with D3's dispersion, relaxed 32 placings, and has a work of separation of 2.57 J/m² for this one", "YbPd ends, before relaxing and in one cell of its face, in YbPd, YbPd at 2.4 Å", "CoSi₂ ends, before relaxing and in one cell of its face, in Si, Co at 0.8 Å, Si at 1.5 Å", "the potential has no spin, and was given Ca in place of Yb"], "other_endings": [], "bonding": "shortest distance across 2.39 Å (Si–Pd, the film's atom first); contacts within 1.17 times their covalent radii and 0.7 Å of both atoms' shortest: Si–Pd 7.7 per nm² at 2.39–2.75 Å, Co–Pd 4.6 per nm² at 2.75–2.95 Å, Si–Yb 12.3 per nm² at 2.80–3.28 Å, Co–Yb 9.2 per nm² at 2.96–3.58 Å", "structure": {"cell_A": [[-6.78, 0.0, 0.0], [-3.39, -9.588, 0.0], [0.0, 0.0, 35.84]], "symbols": "Yb Pd Yb Pd Yb Pd Yb Pd Yb Pd Yb Pd Yb Pd Yb Pd Yb Pd Yb Pd Yb Pd Yb Pd Yb Pd Yb Pd Yb Pd Yb Pd Yb Pd Yb Pd Yb Pd Yb Pd Si Co Si Si Co Si Si Co Si Si Co Si Si Co Si Si Co Si Si Co Si Si Co Si Si Co Si Si Co Si Si Co Si Si Co Si Si Co Si Si Co Si Si Co Si Si Co Si Si Co Si Si Co Si Si Co Si Si Co Si", "substrate_atoms": 40, "positions_from_the_learned_potential_A": [[-6.78, -4.79, 6.65], [-5.09, -2.4, 7.09], [-6.78, -2.39, 9.39], [-5.09, -4.79, 9.18], [-6.78, -4.79, 11.85], [-5.08, -2.4, 11.85], [-6.81, -2.4, 14.38], [-5.1, -4.77, 14.37], [-6.8, -4.57, 17.02], [-4.9, -2.39, 16.72], [-3.39, -4.79, 6.65], [-1.7, -2.4, 7.09], [-3.39, -2.39, 9.39], [-1.7, -4.79, 9.18], [-3.39, -4.79, 11.85], [-1.69, -2.4, 11.85], [-3.33, -2.41, 14.31], [-8.47, -4.83, 14.45], [-3.5, -4.96, 16.82], [-2.02, -2.39, 17.23], [-6.78, -9.59, 6.65], [-5.09, -7.19, 7.09], [-6.78, -7.19, 9.39], [-5.09, -9.59, 9.18], [-3.39, 0.0, 11.85], [-5.08, -7.19, 11.85], [-6.77, -7.14, 14.33], [-5.09, -9.56, 14.45], [-6.89, -9.41, 16.82], [-5.07, -7.28, 16.83], [-3.39, -9.59, 6.65], [-8.48, -7.19, 7.09], [-3.39, -7.19, 9.39], [-8.48, -9.59, 9.18], [0.0, 0.0, 11.85], [-8.47, -7.19, 11.85], [-3.38, -7.26, 14.33], [-5.09, -0.05, 14.37], [-6.8, -0.21, 17.02], [-8.46, -7.1, 16.83], [-3.12, -6.24, 29.19], [-7.65, -6.24, 28.6], [-8.78, -8.16, 27.91], [-7.63, -6.23, 26.32], [-8.77, -8.15, 25.6], [-3.13, -6.23, 24.9], [-8.77, -8.13, 23.31], [-3.14, -6.23, 22.59], [-7.67, -6.22, 21.86], [-3.16, -6.24, 20.32], [-7.69, -6.18, 19.54], [-8.8, -8.11, 19.0], [-6.51, -8.16, 29.19], [-4.26, -8.16, 28.6], [-2.0, -0.49, 27.91], [-4.24, -8.15, 26.32], [-1.99, -0.48, 25.6], [-6.52, -8.15, 24.9], [-2.0, -0.46, 23.31], [-6.53, -8.14, 22.59], [-4.28, -8.15, 21.86], [-6.55, -8.12, 20.32], [-4.3, -8.18, 19.54], [-2.04, -0.56, 19.14], [-3.12, -2.4, 29.19], [-0.87, -2.41, 28.6], [-2.0, -4.32, 27.91], [-0.85, -2.4, 26.32], [-1.99, -4.32, 25.6], [-3.13, -2.4, 24.9], [-2.0, -4.32, 23.31], [-3.15, -2.39, 22.64], [-0.89, -2.39, 21.94], [-3.18, -2.39, 20.4], [-0.85, -2.39, 19.69], [-2.04, -4.21, 19.14], [-6.51, -0.49, 29.19], [-4.26, -0.49, 28.6], [-5.39, -2.4, 27.91], [-4.24, -0.48, 26.32], [-5.38, -2.4, 25.6], [-6.52, -0.48, 24.9], [-5.4, -2.39, 23.32], [-6.53, -0.46, 22.61], [-4.29, -0.47, 21.92], [-6.52, -0.46, 20.35], [-4.29, -0.46, 19.62], [-5.41, -2.39, 19.03], [-6.51, -4.32, 29.19], [-4.26, -4.32, 28.6], [-5.39, -6.24, 27.91], [-4.24, -4.31, 26.32], [-5.38, -6.23, 25.6], [-6.52, -4.32, 24.9], [-5.38, -6.24, 23.31], [-6.53, -4.32, 22.61], [-4.28, -4.31, 21.92], [-6.52, -4.32, 20.35], [-4.29, -4.32, 19.62], [-5.41, -6.26, 19.01]], "relaxed_positions_A": [[-6.78, -4.79, 6.65], [-5.09, -2.4, 7.09], [-6.78, -2.39, 9.39], [-5.09, -4.79, 9.18], [-6.78, -4.79, 11.85], [-5.08, -2.4, 11.85], [-6.83, -2.4, 14.35], [-5.1, -4.75, 14.35], [-6.8, -4.59, 17.02], [-4.97, -2.39, 16.55], [-3.39, -4.79, 6.65], [-1.7, -2.4, 7.09], [-3.39, -2.39, 9.39], [-1.7, -4.79, 9.18], [-3.39, -4.79, 11.85], [-1.69, -2.4, 11.85], [-3.33, -2.4, 14.26], [-8.47, -4.83, 14.43], [-3.51, -4.92, 16.78], [-1.95, -2.4, 17.03], [-6.78, -9.59, 6.65], [-5.09, -7.19, 7.09], [-6.78, -7.19, 9.39], [-5.09, -9.59, 9.18], [-3.39, 0.0, 11.85], [-5.08, -7.19, 11.85], [-6.76, -7.13, 14.32], [-5.08, -9.56, 14.43], [-6.9, -9.45, 16.78], [-5.07, -7.31, 16.77], [-3.39, -9.59, 6.65], [-8.48, -7.19, 7.09], [-3.39, -7.19, 9.39], [-8.48, -9.59, 9.18], [0.0, 0.0, 11.85], [-8.47, -7.19, 11.85], [-3.37, -7.25, 14.32], [-5.1, -0.04, 14.35], [-6.81, -0.2, 17.02], [-8.45, -7.07, 16.77], [-3.08, -6.21, 29.13], [-7.61, -6.22, 28.54], [-8.75, -8.13, 27.85], [-7.59, -6.21, 26.26], [-8.74, -8.13, 25.54], [-3.1, -6.21, 24.84], [-8.77, -8.14, 23.24], [-3.14, -6.23, 22.53], [-7.67, -6.22, 21.8], [-3.17, -6.25, 20.26], [-7.69, -6.19, 19.48], [-8.78, -8.11, 18.94], [-6.47, -8.13, 29.13], [-4.22, -8.14, 28.54], [-1.97, -0.46, 27.85], [-4.2, -8.13, 26.26], [-1.96, -0.46, 25.54], [-6.49, -8.13, 24.84], [-2.0, -0.46, 23.24], [-6.53, -8.13, 22.53], [-4.28, -8.15, 21.8], [-6.56, -8.12, 20.26], [-4.3, -8.18, 19.48], [-2.05, -0.55, 19.07], [-3.08, -2.38, 29.13], [-0.83, -2.38, 28.54], [-1.97, -4.3, 27.85], [-0.81, -2.37, 26.26], [-1.96, -4.29, 25.54], [-3.1, -2.37, 24.84], [-2.0, -4.32, 23.24], [-3.14, -2.39, 22.57], [-0.88, -2.39, 21.84], [-3.2, -2.39, 20.32], [-0.86, -2.39, 19.56], [-2.05, -4.23, 19.07], [-6.47, -0.46, 29.13], [-4.22, -0.47, 28.54], [-5.36, -2.38, 27.85], [-4.2, -0.46, 26.26], [-5.35, -2.37, 25.54], [-6.49, -0.46, 24.84], [-5.4, -2.39, 23.25], [-6.53, -0.46, 22.55], [-4.28, -0.47, 21.85], [-6.52, -0.47, 20.28], [-4.3, -0.46, 19.57], [-5.38, -2.39, 18.9], [-6.47, -4.3, 29.13], [-4.22, -4.3, 28.54], [-5.36, -6.22, 27.85], [-4.2, -4.29, 26.26], [-5.35, -6.21, 25.54], [-6.49, -4.29, 24.84], [-5.38, -6.23, 23.24], [-6.53, -4.31, 22.55], [-4.28, -4.31, 21.85], [-6.52, -4.3, 20.27], [-4.3, -4.33, 19.56], [-5.4, -6.26, 18.94]], "largest_force_eV_per_A": 0.048}, "run_times": ["structure search with the learned potential PET-MAD and D3 (100 atoms): 149 s on 16 vCPUs (AMD EPYC).", "r²SCAN+rVV10 relaxation of a slab in our DFT code, 2 runs (40 to 100 atoms): 493 to 2,780 s each on 16 vCPUs (AMD EPYC).", "r²SCAN+rVV10 single point of a slab in our DFT code, 2 runs (40 to 100 atoms): 913 to 1,286 s each on 16 vCPUs (AMD EPYC).", "r²SCAN+rVV10 relaxation of a slab in our DFT code (60 atoms): 59 s on 16 vCPUs (AMD EPYC).", "r²SCAN+rVV10 single point of a slab in our DFT code (60 atoms): 70 s on 16 vCPUs (AMD EPYC)."]}